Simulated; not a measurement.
{"formula": "Ca4S3", "space_group": "R-3m", "property": "band gap", "method": {"name": "HSE06, without phonons or spin–orbit coupling", "program": "dft", "known_error": "In our tests HSE06 closed several narrow gaps, of up to 0.3 eV, and an optical one of 0.75 eV. A zero can also be false where the real crystal has a lower symmetry."}, "notes": ["The calculation keeps the crystal's symmetry, so it could miss a gap that needs orbitals or charges to order, or atoms to pair."], "values": {"band_gap_eV": 0.0}, "structure": {"cell": {"a": 3.987, "c": 39.278}, "sites": [["Ca", "6c", 0, 0, 0.1256], ["Ca", "6c", 0, 0, 0.375], ["S", "3a", 0, 0, 0], ["S", "6c", 0, 0, 0.2494]], "relaxed_in": "r²SCAN+rVV10", "starting_structure": "a calculated one from the Alexandria database"}, "ground_state": {"method": "r²SCAN+rVV10", "program": "dft", "energy_above_hull_meV_per_atom": 43, "band_gap_eV": 0.0, "magnetic_order": "none"}, "notes_on_the_results": {"notes": ["The valence and conduction bands overlap, by at least 0.08 eV."]}, "run_times": {"this_property": ["HSE06 single point with band energies (7 atoms, 100 k-points, bands at 2 k-points): 20 s on 16 vCPUs (AMD EPYC)."]}}